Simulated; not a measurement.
{"formula": "Bi2Te7Cl8", "space_group": "P-1", "property": "orbital make-up of the electronic states", "method": {"name": "r²SCAN+rVV10, with Löwdin's projections of the states", "program": "our DFT code", "known_error": "In our tests on 61 crystals, our DFT code and VASP agreed within 0.05 eV on a centre and 1 point on a share nine times in ten, but another choice of orbitals often changes a share by 10 to 60% of itself, and typically moves a centre by 0.1 eV, or by 0.3 for an early metal's d and 0.7 for a metal's p."}, "notes": ["Our DFT code projects the states on free atoms' orbitals, made orthogonal by Löwdin's method, and our own script averages over energy, so counts and shares are approximate.", "A shell's centre is the mean energy of the middle 80% of its filled states, over all its element's atoms, and its marks are the means around their 10% and 90% points. Its count includes its share of the bonds, so a formally empty shell has one too.", "Energies are from the valence-band top, and states are counted down to −17 eV. A shell may have gaps between its marks, so its centre is a mean and needn't be a level. Weight in a distant band can pull a mark far out, and the centre too.", "The shares of the highest filled and the lowest empty state are means over any states that are degenerate with them. Those within 0.3 eV can differ, since a flatter band nearby can outweigh that state.", "The rest of the states lies in shells that aren't named, such as most elements' outer s, or in no orbital, as between the atoms.", "These states are calculated without spin–orbit coupling, which would split Bi 6p and Te 5p."], "caution": "The crystal's structure or ground state is in some doubt; see the notes after the results.", "values": {"filled_shells": {"Bi 6s": {"electrons_per_atom": 2.0, "centre_eV": -10.45, "lower_mark_eV": -14.6, "upper_mark_eV": -3.7}, "Bi 6p": {"electrons_per_atom": 1.8, "centre_eV": null, "lower_mark_eV": null, "upper_mark_eV": -3.4}, "Te 5s": {"electrons_per_atom": 1.9, "centre_eV": -11.22, "lower_mark_eV": -13.5, "upper_mark_eV": -6.4}, "Te 5p": {"electrons_per_atom": 3.8, "centre_eV": -2.97, "lower_mark_eV": null, "upper_mark_eV": -0.8}, "Cl 3p": {"electrons_per_atom": 5.5, "centre_eV": -3.08, "lower_mark_eV": -4.9, "upper_mark_eV": -2.0}}, "shares_within_0.3_eV_of_the_valence_band_top_percent": {"Te 5p": 89, "Cl 3p": 5, "Te 5s": 3, "the rest": 2}, "shares_within_0.3_eV_of_the_conduction_band_bottom_percent": {"Te 5p": 86, "Cl 3p": 6, "Te 5s": 3, "Bi 6p": 2, "the rest": 3}, "shares_of_the_highest_filled_state_percent": {"Te 5p": 92, "Cl 3p": 5, "Te 5s": 1, "the rest": 1}, "shares_of_the_lowest_empty_state_percent": {"Te 5p": 85, "Cl 3p": 7, "Te 5s": 3, "Bi 6p": 2, "the rest": 4}}, "structure": {"cell": {"a": 5.465, "b": 13.225, "c": 14.913, "alpha": 102.71, "beta": 95.05, "gamma": 96.7}, "sites": [["Bi", "2i", 0.0849, 0.4078, 0.1108], ["Bi", "2i", 0.199, 0.7404, 0.2245], ["Te", "2i", 0.0587, 0.651, 0.5462], ["Te", "2i", 0.1688, 0.9616, 0.6512], ["Te", "2i", 0.1835, 0.0158, 0.9332], ["Te", "2i", 0.2266, 0.159, 0.4676], ["Te", "2i", 0.3589, 0.4911, 0.5723], ["Te", "2i", 0.4452, 0.8514, 0.9379], ["Te", "2i", 0.4695, 0.8112, 0.6691], ["Cl", "2i", -0.0005, 0.759, 0.8086], ["Cl", "2i", 0.096, 0.5483, 0.2801], ["Cl", "2i", 0.1572, 0.2638, 0.9602], ["Cl", "2i", 0.2064, 0.8506, 0.3911], ["Cl", "2i", 0.284, 0.5781, 0.0559], ["Cl", "2i", 0.3497, 0.9212, 0.1883], ["Cl", "2i", 0.351, 0.2764, 0.729], ["Cl", "2i", 0.465, 0.6001, 0.8291]], "relaxed_in": "r²SCAN+rVV10", "starting_structure": "a measured one from the Crystallography Open Database"}, "ground_state": {"method": "r²SCAN+rVV10", "program": "our DFT code", "energy_above_hull_meV_per_atom": 0, "magnetic_order": "none"}, "notes_on_the_results": {"notes": ["Part of Bi 6p lies far down, among the s bands, which pull its lower mark down to −15.6 eV, and can pull its centre too, which comes out at −6.01 eV, so neither is given as a value.", "Part of Te 5p lies far down, among the s bands, which pull its lower mark down to −6.8 eV, so that isn't given as a value.", "The remaining notes are on the crystal's structure and ground state.", "The ground state's band edges weren't searched for again with spin–orbit coupling, so its gap with that may be too wide.", "Spin–orbit coupling narrows the gap in r²SCAN+rVV10 little, if at all. In our tests on such compounds of Pb, Bi or Po, that gap was typically 20 to 30% narrower than HSE06's, which may itself be too wide."]}, "run_times": {"this_property": ["Our DFT code, r²SCAN+rVV10 single point with density of states (34 atoms, 54 k-points, 220-point k-mesh for the density of states): 6.2 min on 16 vCPUs (AMD EPYC)."]}}